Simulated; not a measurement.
{"formula": "Sr5Ti2N6", "space_group": "C2/c", "property": "point defect", "of": {"defect": "interstitial N"}, "method": {"name": "r²SCAN supercell at one k-point, searched from several starting structures in PBEsol, relaxed in VASP, given its energies by single points in our DFT code, corrected for its size, and set against HSE06's band edges", "program": "VASP 6.6.1 for the supercells' structures, with our DFT code for their energies, our DFT code for the band edges and the permittivity, and pydefect 0.10.1 for the correction", "known_error": "This sort of defect wasn't checked systematically, but donors' levels deeper than 0.1 eV were 0.4 eV from measured ones on average, and anion vacancies' 0.6 eV; formation energies were 0.5 eV off for Schottky and Frenkel pairs, nearly all in halides, and a like calculation of neutral oxygen vacancies was 0.8 eV off. All those tests but the oxygen vacancies' had VASP's energies for the supercells, and not our DFT code's. The cells weren't relaxed again in our DFT code, which would usually change the energies only slightly. A capture's relaxation and emission peak are more sensitive to that."}, "notes": ["Charges from +1 to −3 were calculated, in a supercell of 78 atoms whose images lie 10.6 Å apart. There, at one mean-value k-point, away from Γ, VASP relaxed 18 defect structures with PBEsol, and then, with r²SCAN, the best at each charge that the defect held. A relaxation stops, often at its first step in the second functional, once it is predicted to gain under 4 meV more in the first or 8 meV in the second, and that gain is counted. One that runs out of steps may have up to 50 meV left. The size correction (after Kumagai and Oba) uses a static permittivity of 15.0 to 19.2 by axis.", "The remaining notes are on the crystal's structure and ground state.", "The gap in r²SCAN is typically 20 to 30% too narrow, by our tests."], "caution": "Some of these results are doubtful; see the notes after them.", "values": {"host_band_gap_eV": 2.59, "stable_charges": [1, 0, -1, -3], "transition_levels": [{"charges": "+1/0", "above_valence_band_eV": 0.7, "below_conduction_band_eV": 1.89}, {"charges": "0/-1", "above_valence_band_eV": 1.64, "below_conduction_band_eV": 0.95}, {"charges": "-1/-3", "above_valence_band_eV": 2.22, "below_conduction_band_eV": 0.37}], "formation_energy_with_fermi_level_at_valence_band_top_eV": {"+1": 0.61, "0": 1.31, "-1": 2.95, "-2": 6.01, "-3": 7.39}, "formation_energy_with_fermi_level_in_mid_gap_eV": 1.31, "growth_for_these_energies": {"favours_the_defect": "most", "chemical_potentials_from_elements_at_0_K_eV": {"N": -1.03}, "in_equilibrium_with": ["the phases into which the crystal would decompose, in its place", "N₂ gas at 1000 K and 1 bar"]}, "opposite_growth": {"chemical_potentials_from_elements_at_0_K_eV": {"N": -1.58}, "in_equilibrium_with": ["the phases into which the crystal would decompose, in its place", "solid Sr₄TiN₄ from the Materials Project", "solid SrTiN₂ from the Materials Project", "solid Sr₂N from the Materials Project"], "adds_to_formation_energy_eV": 0.55}, "unpaired_electrons": {"+1": null, "0": 1, "-1": 0, "-3": 0}}, "structure": {"cell": {"a": 10.581, "b": 6.826, "c": 13.593, "beta": 101.83}, "sites": [["Sr", "4e", 0, 0.1426, 0.25], ["Sr", "8f", 0.0402, 0.2371, 0.0012], ["Sr", "8f", 0.1559, 0.3812, 0.7213], ["Ti", "8f", 0.224, 0.3905, 0.4285], ["N", "8f", 0.0555, 0.4847, 0.3761], ["N", "8f", 0.1479, 0.0261, 0.6444], ["N", "8f", 0.2121, 0.1044, 0.4266]], "relaxed_in": "r²SCAN", "starting_structure": "a calculated one from the Materials Project"}, "ground_state": {"method": "r²SCAN", "program": "our DFT code", "energy_above_hull_meV_per_atom": 35, "magnetic_order": "none"}, "notes_on_the_results": {"notes": ["Aligned by the mean electrostatic potential, HSE06's valence-band top lies 0.44 eV below r²SCAN's, and its conduction-band bottom 0.11 eV above r²SCAN's, whose gap is 2.04 eV with the supercell's settings. Unless it is said below, a deep level stays put while those edges move, so its depth changes by that edge's shift.", "The formation energies and levels are from single points in our DFT code with r²SCAN, at the same k-point, on the structures that VASP relaxed: the perfect cell's and the defect's at charges of +1, 0, −1, −2 and −3, and also as the trapped hole distorts it. The elements' energies are our DFT code's too, as the chemical potentials are. The structures, the spins, the orbitals that decide which states count and the relaxation that follows a capture are VASP's. So are r²SCAN's own gap and band edges above.", "The level (−1/−3) takes more than one electron at once (negative U), and there the charge −2 lies 0.85 eV higher.", "At a charge of −3, it has 2 Ti at 1.90 Å and 2 Sr at 2.45 Å, and 2 N atoms have moved 0.9 Å away from it. At a charge of −1, it has 1 N at 1.42 Å. At a charge of 0, with one unpaired electron and 76% of the atoms' spin on two N, it has 1 N at 1.33 Å. At a charge of +1, it has 1 N at 1.26 Å.", "These energies put the crystal 20 meV per atom above its competing phases of other formulas, which is within the functional's error, so it is taken as level with them, which narrows the chemical potentials' range or fixes them. From its element at 0 K, whatever else that would form, it costs 1.03 eV less.", "The spin isn't settled, since with two unpaired electrons the charge of +1 lies only about 0.14 eV higher than with none.", "N₂ is taken as no richer than at 1000 K and 1 bar, and all else is at 0 K. With the Fermi level less than 0.13 eV below the conduction-band bottom its energy is below zero, so it would form until it had pushed the Fermi level back.", "Each charge's spin was chosen at a k-point that splits degenerate levels, and in PBEsol unless another came close there, so a higher one may be the true one. Only its likeliest places were calculated, so a lower one may have been missed. Only the nearest neighbours are listed, so longer bonds may be left out. HSE06 often makes so wide a gap too narrow, by a few tenths of an eV or, in the widest, by over 2 eV, so levels may lie further from one edge or both than is given, and one just inside the true gap may be missed. The edges' error also passes into the formation energies of charged states, and of those with a shallow or localised carrier.", "At some charges this defect may be lower with a carrier that traps itself beside it, since such a trap wasn't sought at every charge. So the values that this is likeliest to change aren't given, and the others are for the structures that were found.", "The remaining notes are on the crystal's structure and ground state.", "The crystal lies 35 meV per atom above another structure of this formula, one built by analogy with a form of Ba₅Ti₂N₆, in space group P-1."]}, "run_times": {"this_property": ["Our DFT code, r²SCAN single point (26 atoms, 24 k-points): 22 s on 4 vCPUs (Intel Xeon).", "Our DFT code, HSE06 single point with band energies (26 atoms, 30 k-points, bands at 1 k-point): 3.3 min on 32 vCPUs (Intel Xeon).", "Our DFT code, r²SCAN single point with band energies (26 atoms, 42 k-points, bands at 4 k-points): 16 s on 16 vCPUs (Intel Xeon).", "Our DFT code, r²SCAN DFPT Γ-point phonons, permittivity and Born charges with their ground state (26 atoms, 32 k-points, further k-points of its own for the field's response): 3.8 min on 16 vCPUs (Intel Xeon).", "pydefect, finite-size charge corrections, 29 runs: 2 to 7 s each on 4 vCPUs, summing to 89 s.", "Our DFT code, r²SCAN single point, 7 runs (1 k-point): from 32 s (78 atoms) to 3.5 min (79 atoms, spin-polarised, charged cell) on 4 vCPUs (Intel Xeon), summing to 13 min.", "Our DFT code, r²SCAN single point with band energies (26 atoms, 42 k-points, bands at 13 k-points): 56 s on 4 vCPUs (Intel Xeon).", "Its runs, timed or not, include those on the perfect crystal, and any on an element, but not those behind its hull of competing phases."]}}